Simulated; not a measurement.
{"material": "amorphous SiO₂/largely crystalline HfO₂ with an oxide layer of 75% Nb and 25% Be", "family": "dipole layers between amorphous silica and largely crystalline hafnia", "design": {"dopant": "Nb", "codopant": "Be", "share": 25}, "added_cations_1e14_per_cm2": {"Be": 1.81, "Nb": 5.44}, "method": "Learned potentials made this structure. NEP89 quenched the two films, and PET-MAD relaxed them, and then, with every mass set to 25 u, melted the middle of the stack at 5000 K, held it at 3200 K for 4.5 ps, cooled it to 1400 K in 9 ps and then to 100 K, and relaxed it. r²SCAN at 500 eV (PAW, Γ point, dipole correction) then relaxed it for up to 12 steps, towards 0.12 eV/Å. Atoms tagged 0 stayed where the potentials put them, and those tagged 2 moved as one body. The undoped stacks' and crystalline oxides' values were calculated beforehand in the DFT code, with the same PAW files. A threshold shift is the vacuum step of a blank, which is the same stack with a layer of HfO₂, less this stack's.", "check_against_measurements": "This method missed its check: for six elements, differences between mean shifts were 0.32 V off, where 0.25 was allowed and predicting no change gives 0.44. That supports a large change's direction, and not its size. The other quantities are unchecked. No measured shift was compared for Be. No measured shift was compared for Nb.", "limits": "There is no silicon channel, gate metal or fixed charge, and the layer was put at the interface by hand. The potentials have no explicit long-range electrostatics. PET-MAD's energies favour large dipoles more than r²SCAN's do, so it probably exaggerates differences between layers. The slab's free faces can set its gap. The melt's height is fixed by an assumed volume for each oxide, which the added thickness mostly repeats.", "note": "This is one small glass. Its step scatters from glass to glass by 0.6 to 1.2 V, depending on the layer, so only the mean of many is a prediction. A state's shares are as the DFT code divides it among the atoms, and another division would give other shares.", "zero_of_the_shifts": "The blank only adds HfO₂ to HfO₂, which should shift nothing, yet its vacuum step lies 0.26 ± 0.05 V from that of the stack with no layer, for an unknown cause. So the zero of these shifts is unsure by about that much, and those from the blank were mostly more negative than the measured ones. This layer's mean shift is negative from the blank and positive from the stack with no layer, so the calculation doesn't show which way it moves a threshold.", "threshold_shift_of_all_cells_V": {"mean": -0.161, "standard_error": 0.064, "cells": 128, "mean_from_the_stack_with_no_layer": 0.104}, "r2SCAN": {"vacuum_step_hafnia_less_silica_eV": -2.215, "slab_gap_eV": 3.324, "highest_filled_state_shares": {"Si": 0.02, "O": 0.96, "Hf": 0.0, "Be": 0.0, "Nb": 0.01}, "lowest_empty_state_shares": {"Si": 0.0, "O": 0.32, "Hf": 0.06, "Be": 0.0, "Nb": 0.61}, "threshold_shift_V": 0.588, "largest_force_left_eV_per_angstrom": 0.08, "dopants": {"Be": {"effective_coordination_number": 3.42, "oxygen_bond_angstrom": 1.618, "share_of_its_oxygens_on_Si": 0.0, "share_of_its_oxygens_on_Hf": 0.86}, "Nb": {"effective_coordination_number": 4.91, "oxygen_bond_angstrom": 1.931, "share_of_its_oxygens_on_Si": 0.3, "share_of_its_oxygens_on_Hf": 0.56}}, "Si_O_Si_bridges": 42, "oxygens_on_one_Si": 12, "O_O_bonds": 0}, "structure_from_the_learned_potentials": {"cell_angstrom": [10.5, 10.5, 29.0], "elements": "Si Si O O Si O O Si O Si Si Si O O O O Si Si O O O O Si O O O O O Si O Si O O O O O Si O Si O Si O O O O O O O O O Si O Si Si Si Si O Si O O O O O Si Si O O O O O O Si O O O O O O Hf O O O O O Hf O O Hf O Hf O O Hf O O O Hf Hf O Hf Hf O O Hf O O O O Hf Hf O Hf Hf Hf O O O O Hf O O O O O O O Hf O Hf Hf O O Hf O O O O Hf Hf Hf O Hf O O Be O Nb O O O Nb Be O O O Nb O Nb O O O O O O O O Nb O Nb", "tags": "1001111011100101110100101010010110101001110001111110100011100001001110101122122121122222211111211212222112122221212111122211111121222121212111221111111111111111111111111", "positions_angstrom": [[5.432, 4.132, 13.866], [10.06, 7.42, 6.185], [2.42, 7.739, 7.324], [3.475, 8.212, 9.741], [0.489, 2.499, 13.033], [0.72, 3.68, 9.261], [6.113, 2.962, 9.988], [6.4, 3.985, 6.732], [9.106, 6.843, 15.228], [2.809, 1.099, 11.654], [5.337, 1.312, 14.595], [7.18, 6.887, 5.879], [9.618, 8.591, 7.237], [0.444, 6.178, 19.163], [2.889, 2.609, 8.248], [1.14, 9.447, 10.002], [0.672, 4.411, 10.708], [7.566, 3.436, 9.409], [6.654, 5.325, 5.789], [10.144, 5.678, 10.765], [2.307, 5.9, 5.528], [6.117, 7.909, 5.148], [4.904, 3.379, 10.957], [0.992, 3.598, 6.722], [4.061, 4.295, 9.918], [8.722, 7.001, 5.319], [7.62, 6.483, 11.855], [6.251, 1.048, 8.296], [8.091, 9.01, 7.602], [5.472, 4.245, 12.219], [3.432, 8.661, 8.174], [2.053, 1.308, 10.255], [1.751, 1.475, 12.844], [0.709, 1.144, 8.169], [8.347, 1.992, 9.271], [4.889, 4.062, 7.301], [8.776, 5.399, 11.639], [2.571, 5.163, 8.002], [4.986, 8.916, 5.773], [2.001, 5.003, 11.459], [1.624, 0.226, 9.126], [9.681, 1.805, 13.668], [0.806, 8.001, 5.281], [0.138, 6.085, 6.946], [6.625, 2.439, 6.15], [5.638, 0.384, 13.324], [6.924, 0.557, 10.997], [9.36, 4.997, 13.127], [0.156, 3.173, 11.642], [8.148, 4.258, 10.643], [2.312, 6.281, 12.451], [2.778, 10.134, 8.166], [2.398, 8.792, 10.85], [1.266, 2.675, 8.057], [3.678, 4.028, 8.368], [6.469, 0.862, 6.671], [6.029, 8.746, 11.733], [6.634, 10.114, 12.293], [3.765, 1.651, 14.631], [7.447, 4.266, 7.931], [7.717, 10.283, 6.615], [4.834, 8.659, 7.38], [3.55, 8.438, 5.087], [7.374, 0.673, 9.447], [1.484, 5.181, 6.776], [7.299, 7.582, 7.365], [4.078, 2.12, 11.597], [7.984, 9.694, 9.071], [10.108, 8.632, 18.795], [5.354, 0.035, 5.746], [6.586, 7.536, 16.54], [2.321, 7.546, 5.709], [4.983, 0.674, 19.388], [5.636, 0.62, 16.037], [3.638, 4.336, 23.862], [6.084, 7.831, 23.91], [7.742, 0.878, 20.326], [6.403, 6.079, 22.098], [7.52, 0.831, 22.378], [0.6, 5.057, 16.47], [3.683, 6.076, 21.902], [2.523, 7.87, 20.177], [7.368, 9.699, 18.411], [8.937, 9.578, 21.901], [7.521, 4.33, 22.384], [8.891, 7.831, 23.859], [3.637, 0.832, 23.853], [2.272, 7.828, 22.38], [6.079, 0.826, 23.903], [1.365, 4.428, 18.322], [10.06, 3.96, 19.153], [1.405, 8.089, 16.537], [8.884, 9.711, 19.786], [6.268, 4.532, 16.736], [8.885, 0.833, 23.854], [1.778, 7.661, 11.768], [3.826, 9.556, 19.661], [10.185, 6.078, 23.487], [5.75, 8.165, 14.236], [2.272, 4.33, 22.384], [4.937, 9.576, 23.481], [6.402, 2.581, 22.096], [1.157, 9.579, 22.1], [6.413, 0.92, 17.815], [4.972, 4.163, 20.056], [6.082, 4.326, 23.913], [7.611, 2.536, 18.28], [8.931, 2.584, 21.902], [4.934, 6.077, 23.489], [2.269, 0.831, 22.382], [3.682, 2.587, 21.903], [9.067, 5.898, 19.678], [7.524, 7.828, 22.383], [3.702, 2.489, 19.72], [1.153, 6.078, 22.092], [10.278, 0.87, 19.484], [6.118, 2.739, 14.37], [7.929, 7.742, 20.174], [8.993, 2.427, 19.796], [8.889, 4.336, 23.859], [3.685, 9.576, 21.897], [1.152, 2.579, 22.092], [2.549, 0.752, 20.334], [2.785, 6.126, 18.165], [2.506, 4.422, 20.185], [8.208, 0.703, 16.119], [1.784, 9.99, 16.143], [1.386, 6.165, 13.813], [10.184, 9.578, 23.489], [3.964, 6.084, 19.872], [0.834, 7.826, 23.909], [0.828, 0.831, 23.911], [4.934, 2.579, 23.488], [5.086, 2.685, 18.104], [0.832, 4.327, 23.91], [7.714, 4.328, 20.19], [3.641, 7.83, 23.852], [6.486, 7.796, 18.55], [10.183, 2.579, 23.486], [5.844, 7.006, 12.632], [3.906, 4.186, 14.361], [1.34, 7.847, 18.431], [6.408, 9.577, 22.09], [8.931, 6.081, 21.901], [1.425, 0.918, 19.129], [3.125, 10.0, 11.71], [2.586, 2.984, 15.272], [1.96, 2.426, 18.672], [8.033, 6.052, 18.01], [0.1, 9.938, 15.014], [10.335, 5.5, 14.777], [3.339, 5.629, 16.769], [8.731, 4.406, 15.619], [2.086, 9.99, 18.274], [3.911, 6.496, 12.581], [7.555, 5.741, 15.912], [5.07, 7.938, 20.097], [4.795, 8.248, 15.812], [6.341, 5.466, 14.268], [3.453, 9.494, 15.299], [3.969, 6.648, 15.86], [2.958, 4.098, 16.795], [5.532, 5.975, 18.62], [1.681, 1.59, 16.125], [1.045, 3.535, 14.19], [8.004, 9.954, 13.212], [9.036, 0.284, 14.594], [4.763, 8.882, 17.798], [6.287, 4.115, 18.563]]}, "structure_after_r2SCAN": {"cell_angstrom": [10.5, 10.5, 29.0], "elements": "Si Si O O Si O O Si O Si Si Si O O O O Si Si O O O O Si O O O O O Si O Si O O O O O Si O Si O Si O O O O O O O O O Si O Si Si Si Si O Si O O O O O Si Si O O O O O O Si O O O O O O Hf O O O O O Hf O O Hf O Hf O O Hf O O O Hf Hf O Hf Hf O O Hf O O O O Hf Hf O Hf Hf Hf O O O O Hf O O O O O O O Hf O Hf Hf O O Hf O O O O Hf Hf Hf O Hf O O Be O Nb O O O Nb Be O O O Nb O Nb O O O O O O O O Nb O Nb", "tags": "1001111011100101110100101010010110101001110001111110100011100001001110101122122121122222211111211212222112122221212111122211111121222121212111221111111111111111111111111", "positions_angstrom": [[5.447, 3.906, 13.771], [10.06, 7.42, 6.185], [2.42, 7.739, 7.324], [3.476, 8.198, 9.733], [0.453, 2.416, 12.97], [0.705, 3.668, 9.235], [6.148, 2.922, 9.919], [6.4, 3.985, 6.732], [9.102, 6.605, 15.241], [2.851, 1.058, 11.631], [5.402, 1.057, 14.502], [7.18, 6.887, 5.879], [9.618, 8.591, 7.237], [0.52, 5.782, 19.065], [2.889, 2.609, 8.248], [1.134, 9.42, 9.99], [0.678, 4.358, 10.687], [7.603, 3.408, 9.372], [6.654, 5.325, 5.789], [10.177, 5.64, 10.734], [2.307, 5.9, 5.528], [6.117, 7.909, 5.148], [4.941, 3.303, 10.888], [0.992, 3.598, 6.722], [4.08, 4.263, 9.912], [8.722, 7.001, 5.319], [7.675, 6.42, 11.819], [6.251, 1.048, 8.296], [8.091, 9.01, 7.602], [5.53, 4.146, 12.145], [3.432, 8.661, 8.174], [2.029, 1.278, 10.274], [1.869, 1.557, 12.862], [0.709, 1.144, 8.169], [8.381, 1.962, 9.241], [4.889, 4.062, 7.301], [8.822, 5.335, 11.61], [2.571, 5.163, 8.002], [4.986, 8.916, 5.773], [2.017, 4.904, 11.431], [1.612, 0.211, 9.12], [9.718, 1.55, 13.511], [0.806, 8.001, 5.281], [0.138, 6.085, 6.946], [6.625, 2.439, 6.15], [5.66, 0.151, 13.218], [6.921, 0.495, 10.959], [9.4, 4.92, 13.079], [0.141, 3.096, 11.58], [8.191, 4.203, 10.615], [2.328, 6.192, 12.402], [2.778, 10.134, 8.166], [2.384, 8.747, 10.835], [1.266, 2.675, 8.057], [3.678, 4.028, 8.368], [6.469, 0.862, 6.671], [6.016, 8.589, 11.594], [6.66, 9.938, 12.168], [3.824, 1.31, 14.611], [7.447, 4.266, 7.931], [7.717, 10.283, 6.615], [4.834, 8.659, 7.38], [3.55, 8.438, 5.087], [7.388, 0.659, 9.423], [1.484, 5.181, 6.776], [7.299, 7.582, 7.365], [4.155, 2.018, 11.516], [8.002, 9.683, 9.068], [10.117, 8.167, 18.616], [5.354, 0.035, 5.746], [6.59, 7.146, 16.42], [2.321, 7.546, 5.709], [5.039, 0.265, 19.24], [5.768, 0.319, 15.901], [3.695, 3.92, 23.676], [6.141, 7.414, 23.724], [7.797, 0.484, 20.126], [6.46, 5.662, 21.911], [7.577, 0.414, 22.191], [0.665, 4.889, 16.43], [3.74, 5.659, 21.715], [2.559, 7.474, 19.985], [7.422, 9.286, 18.244], [8.994, 9.162, 21.714], [7.578, 3.913, 22.197], [8.948, 7.414, 23.672], [3.694, 0.415, 23.666], [2.329, 7.411, 22.193], [6.136, 0.41, 23.716], [1.422, 4.03, 18.195], [10.114, 3.572, 18.985], [1.371, 7.749, 16.329], [8.942, 9.302, 19.597], [6.334, 4.141, 16.59], [8.942, 0.416, 23.668], [1.795, 7.582, 11.736], [3.859, 9.155, 19.481], [10.242, 5.662, 23.3], [5.852, 7.937, 14.146], [2.329, 3.913, 22.198], [4.994, 9.16, 23.295], [6.459, 2.164, 21.909], [1.214, 9.163, 21.913], [6.535, 0.561, 17.674], [5.012, 3.763, 19.868], [6.139, 3.909, 23.727], [7.722, 2.172, 18.094], [8.988, 2.167, 21.715], [4.991, 5.66, 23.303], [2.326, 0.414, 22.196], [3.739, 2.17, 21.717], [9.136, 5.508, 19.52], [7.58, 7.412, 22.197], [3.797, 2.059, 19.526], [1.21, 5.661, 21.906], [10.34, 0.454, 19.292], [6.134, 2.504, 14.25], [7.973, 7.34, 20.021], [9.072, 2.021, 19.611], [8.946, 3.92, 23.673], [3.742, 9.16, 21.711], [1.209, 2.162, 21.906], [2.595, 0.328, 20.151], [2.833, 5.743, 17.983], [2.553, 4.024, 20.01], [8.358, 0.328, 16.003], [1.805, 9.633, 15.95], [1.431, 6.044, 13.771], [10.241, 9.161, 23.302], [3.998, 5.693, 19.688], [0.891, 7.41, 23.723], [0.885, 0.414, 23.725], [4.991, 2.162, 23.302], [5.191, 2.27, 17.944], [0.889, 3.91, 23.723], [7.775, 3.924, 20.023], [3.698, 7.413, 23.665], [6.527, 7.402, 18.415], [10.24, 2.163, 23.3], [5.863, 6.857, 12.516], [3.894, 3.864, 14.184], [1.366, 7.438, 18.222], [6.465, 9.161, 21.903], [8.988, 5.664, 21.715], [1.491, 0.509, 18.94], [3.084, 9.952, 11.728], [2.568, 2.631, 15.067], [2.045, 2.011, 18.496], [8.054, 5.649, 17.888], [0.196, 9.611, 14.705], [10.422, 5.328, 14.743], [3.302, 5.256, 16.558], [8.84, 4.124, 15.48], [2.108, 9.591, 18.08], [3.921, 6.377, 12.542], [7.622, 5.423, 15.784], [5.111, 7.544, 19.942], [4.818, 7.882, 15.682], [6.356, 5.219, 14.205], [3.501, 9.148, 15.172], [3.969, 6.288, 15.686], [2.949, 3.71, 16.604], [5.577, 5.586, 18.472], [1.631, 1.258, 15.912], [0.941, 3.408, 14.18], [8.039, 9.717, 13.054], [9.12, -0.009, 14.419], [4.777, 8.477, 17.646], [6.364, 3.747, 18.396]]}, "run_times": ["melt and quench of 2 cells with the learned potential PET-MAD, 64 runs (169 atoms): 3,645 to 6,798 s each on 4 vCPUs (AMD EPYC).", "r²SCAN relaxation, 128 runs (169 atoms): 113 to 1,267 s each on 16 vCPUs (AMD EPYC, Intel Xeon).", "HSE06 single point, 4 runs (169 atoms): 490 to 841 s each on 16 vCPUs (AMD EPYC, Intel Xeon)."]}